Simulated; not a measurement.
{"formula": "Hf4GaGe", "space_group": "I422", "property": "electron–phonon coupling and superconductivity", "method": {"name": "Harmonic phonons and their coupling to the electrons by linear response in PBEsol, with spin–orbit coupling, and then the isotropic Eliashberg equations, with an assumed μ* of 0.13, the conventional value (arXiv:cond-mat/9604124), which we take at the phonons' root mean square energy", "program": "dft", "known_error": "In our tests on 11 heavy superconductors it gave 0.4 to 3.4 times the measured transition temperatures, and typically 0.8 times."}, "notes": ["The mesh of phonons stands for a supercell 16 Å wide. The electrons' smearing of 0.4 eV, with which the phonons were calculated, can hide a weak charge-density wave. For the sums over the Fermi surface, the phonons and their coupling were interpolated onto a much denser mesh.", "A transition temperature of zero means that none was found down to 0.1 K.", "It's in PBEsol since we don't run r²SCAN's linear response with spin–orbit coupling."], "caution": "Some of these results are doubtful; see the notes after them.", "structure": {"cell": {"a": 6.647, "c": 5.266}, "sites": [["Hf", "8j", 0.1544, 0.6544, 0.25], ["Ga", "2a", 0, 0, 0], ["Ge", "2b", 0, 0, 0.5]], "relaxed_in": "r²SCAN", "starting_structure": "a calculated one from the Open Quantum Materials Database"}, "values": {"electron_phonon_coupling_lambda": 0.34, "lambda_by_the_element_that_moves": {"Hf": 0.28, "Ga": 0.03, "Ge": 0.03}, "three_lowest_branches_share_of_lambda_percent": 23, "most_strongly_coupled_share_of_the_zone_that_gives_half_of_lambda_percent": 36, "superconducting_temperature_K": 0.0, "superconducting_temperature_at_other_mu_star_K": {"0.10": 0.22, "0.16": 0}, "superconducting_temperature_anisotropic_K": 0.0, "sommerfeld_coefficient_with_phonon_enhancement_mJ_per_K2_per_mol_of_formula_units": 13, "states_of_both_spins_at_fermi_level_per_eV_per_atom": 0.67, "plasma_energy_eV": 3.5, "root_mean_square_fermi_speed_1e6_m_per_s": 0.37, "coupling_weighted_logarithmic_mean_phonon_energy_meV": 14, "coupling_weighted_root_mean_square_phonon_energy_meV": 15, "lambda_times_mean_square_phonon_energy_meV2": 81, "phonon_energy_below_which_half_of_lambda_lies_meV": 13, "highest_phonon_energy_meV": 31}, "ground_state": {"method": "r²SCAN", "program": "dft", "energy_above_hull_meV_per_atom": 0, "magnetic_order": "none"}, "notes_on_the_results": {"notes": ["The values aren't for the structure given, but for the one to which it relaxes again in PBEsol without spin–orbit coupling, where its volume is 2.3% smaller.", "With an eighth of the points on the mesh for the Fermi surface, λ comes out 1% higher. The full mesh's density of states is within 3% of the converged one. The phonons' own mesh wasn't refined. The phonons were calculated directly at none of the wavevectors that would double the primitive cell, so an instability there could be missed."]}, "run_times": {"this_property": ["PBEsol single point, 2 runs (6 atoms): 4 s (96 k-points) and 9 s (768 k-points) on 4 vCPUs (AMD EPYC 9R45).", "PBEsol relaxation (6 atoms, 7×7×7 k-mesh, 5 steps): 14 s on 4 vCPUs (Intel Xeon 6975P-C).", "PBEsol+SOC DFPT electron–phonon coupling with its ground state, Boltzmann resistivity and Eliashberg equations (6 atoms, 6×6×6 k-mesh, 3×3×3 q-mesh, 16×16×16 fine k- and q-mesh): 33 min on 60 vCPUs (Intel Xeon).", "Together these used 33 vCPU-hours."]}}